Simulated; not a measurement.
{"formula": "TlH4Cl", "space_group": "C2/m", "property": "effective masses", "method": {"name": "r²SCAN+rVV10 without spin–orbit coupling or phonons, as the bare bands' conductivity masses, averaged over each edge's carriers at 300 K", "program": "The DFT code and BoltzTraP2 26.3.1", "known_error": "Without spin–orbit coupling, masses in compounds of Tl, Pb, Bi, Po or At can be far off, and in our tests on two lead chalcogenides were about four times the measured ones or more."}, "notes": ["The layers lie in the bc plane.", "A carrier's mass is the harmonic mean over directions.", "The distance to the next band is the least at one k-point, among the states within 0.1 eV of the edge.", "Spin–orbit coupling on its heavy atoms can change the masses markedly.", "Values are capped at 50 mₑ. A heavier mass is only rough, and the interpolation's noise can make it far too light.", "Coordinates of k are in the reciprocal axes of the conventional cell.", "The remaining notes are on the crystal's structure and ground state.", "Without spin–orbit coupling, the gap in r²SCAN+rVV10 of a halide of Tl or Pb is typically about 10% too narrow.", "With spin–orbit coupling a gap in r²SCAN+rVV10 is usually too narrow, so it needn't be nearer the real one than the gap without."], "values": {"electron_mass_mₑ": 0.64, "electron_masses_by_direction_mₑ": {"along b": 0.53, "at 3° from c": 0.62, "at 3° from the normal to the bc plane": 0.82}, "electron_mass_within_layers_mₑ": 0.57, "electron_density_of_states_mass_mₑ": 1.2, "effective_density_of_conduction_states_at_300_K_per_cm3": 3.1e+19, "conduction_bottom_at": "zone-boundary point k = (0.5, 0.5, 0)", "distance_to_the_next_conduction_band_eV": 0.31, "hole_mass_mₑ": 0.53, "hole_masses_by_direction_mₑ": {"along b": 0.35, "along c": 0.36, "normal to the bc plane": "over 50"}, "hole_mass_within_layers_mₑ": 0.35, "hole_density_of_states_mass_mₑ": 2.3, "effective_density_of_valence_states_at_300_K_per_cm3": 8.9e+19, "valence_top_at": "zone-boundary point k = (0, 0, 0.5)", "distance_to_the_next_valence_band_eV": 1.35}, "structure": {"cell": {"a": 11.122, "b": 4.378, "c": 4.421, "beta": 112.39}, "sites": [["Tl", "2a", 0, 0, 0], ["H", "4i", 0.2334, 0, 0.7206], ["H", "4i", 0.2822, 0, 0.8928], ["Cl", "2d", 0, 0.5, 0.5]], "relaxed_in": "r²SCAN+rVV10", "starting_structure": "a calculated one from the Alexandria database"}, "ground_state": {"method": "r²SCAN+rVV10", "program": "dft", "energy_above_hull_meV_per_atom": 59, "magnetic_order": "none"}, "notes_on_the_results": {"notes": ["Holes, whose edge lies at the zone-boundary point k = (0, 0, 0.5): 0.35 mₑ along b, 0.36 along c and 840 normal to the bc plane, with a harmonic mean of 0.53. Within the layers the mass runs from 0.35 mₑ along b to 0.36 along c, with a harmonic mean of 0.35. Their density-of-states mass, with all bands and valleys, is 2.32 mₑ. At the edge's own wavevector, the next band lies 1.45 eV lower. Among the states within 0.1 eV of the edge, that vertical distance falls to about 1.35 eV.", "The remaining notes are on the crystal's structure and ground state.", "The crystal's relaxation began in space group P-1 with 6 atoms in the primitive cell, and ended within 0.03 Å of the higher symmetry of space group C2/m."]}, "run_times": {"this_property": ["r²SCAN+rVV10 single point with band energies (6 atoms, 100 k-points, bands at 146 k-points): 11 s on 4 vCPUs (Intel Xeon).", "r²SCAN+rVV10 single point with band energies, 4 runs (6 atoms, 100 k-points): from 5 s (bands at 260 k-points) to 8 s (bands at 320 k-points) on 16 vCPUs (Intel Xeon), summing to 26 s.", "BoltzTraP2, band interpolation and Boltzmann transport (6 atoms, 3 bands, 667 irreducible k-points): 14 s on 4 vCPUs (AMD EPYC).", "Together these used 8.6 vCPU-minutes."]}}